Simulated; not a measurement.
{"material": "amorphous SiO₂/largely crystalline HfO₂ with an oxide layer of 75% Sn and 25% Tc", "family": "dipole layers between amorphous silica and largely crystalline hafnia", "design": {"dopant": "Tc", "codopant": "Sn", "share": 75}, "added_cations_1e14_per_cm2": {"Sn": 5.44, "Tc": 1.81}, "method": "Learned potentials made this structure. NEP89 quenched the two films, and PET-MAD relaxed them, and then, with every mass set to 25 u, melted the middle of the stack at 5000 K, held it at 3200 K for 4.5 ps, cooled it to 1400 K in 9 ps and then to 100 K, and relaxed it. r²SCAN at 500 eV (PAW, Γ point, dipole correction) then relaxed it for up to 12 steps, towards 0.12 eV/Å. Atoms tagged 0 stayed where the potentials put them, and those tagged 2 moved as one body. The undoped stacks' and crystalline oxides' values were calculated beforehand in the DFT code, with the same PAW files. A threshold shift is the vacuum step of a blank, which is the same stack with a layer of HfO₂, less this stack's. In trials with Tc alone, no chain of bonds joined the silica to the hafnia in 8 of 11 cells. The shift of such a cell is that of two separate faces with the oxide between them, and not of a bonded gate stack.", "check_against_measurements": "This method missed its check: for six elements, differences between mean shifts were 0.32 V off, where 0.25 was allowed and predicting no change gives 0.44. That supports a large change's direction, and not its size. The other quantities are unchecked. No measured shift was compared for Sn. No measured shift was compared for Tc.", "limits": "There is no silicon channel, gate metal or fixed charge, and the layer was put at the interface by hand. The potentials have no explicit long-range electrostatics. PET-MAD's energies favour large dipoles more than r²SCAN's do, so it probably exaggerates differences between layers. The slab's free faces can set its gap. The melt's height is fixed by an assumed volume for each oxide, which the added thickness mostly repeats.", "note": "This is one small glass. Its step scatters from glass to glass by 0.6 to 1.2 V, depending on the layer, so only the mean of many is a prediction. A state's shares are as the DFT code divides it among the atoms, and another division would give other shares.", "zero_of_the_shifts": "The blank only adds HfO₂ to HfO₂, which should shift nothing, yet its vacuum step lies 0.26 ± 0.05 V from that of the stack with no layer, for an unknown cause. So the zero of these shifts is unsure by about that much, and those from the blank were mostly more negative than the measured ones.", "threshold_shift_of_all_cells_V": {"mean": 0.016, "standard_error": 0.079, "cells": 110, "mean_from_the_stack_with_no_layer": 0.303}, "r2SCAN": {"vacuum_step_hafnia_less_silica_eV": -1.196, "slab_gap_eV": 1.317, "highest_filled_state_shares": {"O": 0.96, "Si": 0.0, "Hf": 0.03, "Sn": 0.01, "Tc": 0.0}, "lowest_empty_state_shares": {"O": 0.51, "Si": 0.01, "Hf": 0.01, "Sn": 0.0, "Tc": 0.48}, "threshold_shift_V": -0.397, "largest_force_left_eV_per_angstrom": 0.089, "dopants": {"Sn": {"effective_coordination_number": 4.97, "oxygen_bond_angstrom": 2.028, "share_of_its_oxygens_on_Si": 0.27, "share_of_its_oxygens_on_Hf": 0.65}, "Tc": {"effective_coordination_number": 3.87, "oxygen_bond_angstrom": 1.723, "share_of_its_oxygens_on_Si": 0.25, "share_of_its_oxygens_on_Hf": 0.25}}, "Si_O_Si_bridges": 43, "oxygens_on_one_Si": 10, "O_O_bonds": 0}, "structure_from_the_learned_potentials": {"cell_angstrom": [10.5, 10.5, 30.0], "elements": "O O O Si O Si O Si O O O Si Si O Si O Si O O Si O O O Si Si O O O Si Si O Si O Si O Si O Si O Si O O Si O Si O O O O Si O O O O O O O O O O Si O Si O Si O O O O O Si O O O O O Hf O Hf Hf Hf Hf O O O O Hf O O Hf O O Hf O O Hf O O Hf O O O Hf O O O O Hf O Hf Hf O O O Hf O Hf O Hf O Hf O O Hf O O O O O O O O O O Hf Hf O Hf O Hf O O Hf O O O O Sn Tc O O Sn O O O O Sn O O Sn O O O O Sn Sn O O O O Tc", "tags": "000101100101110000010110110111000110101010011011010010101100001101010001111121112211212122222212221121112121221222111212111222212112112122122112111111111111111111111111111", "positions_angstrom": [[5.747, 2.725, 7.641], [1.735, 3.892, 5.672], [0.318, 4.396, 7.818], [6.051, 3.367, 9.071], [6.294, 5.914, 7.501], [5.268, 6.415, 12.482], [3.55, 3.421, 11.245], [0.259, 4.372, 6.191], [9.318, 0.576, 5.41], [8.741, 6.611, 12.04], [5.131, 6.697, 5.405], [6.984, 3.752, 12.939], [0.746, 4.468, 9.399], [1.704, 2.839, 13.309], [8.843, 1.992, 6.07], [10.344, 5.91, 5.788], [7.461, 5.685, 8.603], [9.013, 8.357, 6.05], [1.593, 8.544, 7.774], [8.882, 10.271, 11.134], [6.5, 4.325, 5.45], [4.941, 0.21, 11.454], [6.128, 1.873, 16.469], [5.953, 2.95, 6.052], [3.308, 8.881, 8.617], [8.336, 8.814, 10.621], [3.918, 0.04, 8.637], [0.767, 2.971, 10.044], [9.383, 5.143, 11.767], [3.517, 9.944, 11.359], [9.634, 3.344, 5.581], [9.035, 6.769, 6.252], [1.346, 0.962, 8.443], [3.678, 4.81, 10.448], [7.544, 0.57, 11.538], [6.416, 5.857, 5.871], [9.738, 10.03, 12.485], [2.049, 9.017, 6.292], [6.057, 2.111, 10.039], [10.226, 0.905, 8.473], [7.193, 6.53, 9.918], [4.352, 7.884, 7.744], [3.193, 3.701, 6.4], [10.106, 5.232, 10.297], [7.675, 7.449, 11.146], [0.735, 9.336, 5.434], [3.351, 8.727, 10.242], [6.134, 2.42, 12.599], [9.304, 1.963, 7.639], [6.14, 1.311, 11.425], [8.743, 6.346, 7.825], [9.842, 10.011, 7.747], [8.177, 4.045, 11.862], [4.4, 3.028, 5.487], [7.387, 8.18, 14.533], [3.531, 5.275, 6.881], [4.964, 4.524, 9.478], [4.048, 6.067, 11.465], [7.236, 1.981, 5.735], [2.794, 10.474, 6.399], [9.833, 9.723, 6.147], [7.792, 6.409, 5.297], [0.267, 3.442, 13.816], [7.423, 3.692, 14.481], [3.943, 6.858, 6.507], [1.239, 0.053, 14.243], [7.516, 4.09, 8.92], [9.072, 5.336, 20.75], [2.828, 7.73, 5.694], [3.059, 2.506, 7.522], [2.815, 0.906, 7.752], [9.701, 0.621, 10.008], [3.855, 4.988, 19.229], [2.305, 0.484, 11.144], [6.258, 7.6, 11.97], [10.101, 0.997, 16.143], [0.4, 5.5, 24.273], [7.296, 2.659, 19.297], [8.018, 0.753, 16.941], [0.42, 1.188, 20.504], [2.151, 8.164, 23.168], [7.398, 5.501, 24.273], [3.279, 9.278, 12.861], [2.129, 2.624, 20.919], [7.4, 6.753, 22.689], [0.617, 10.253, 18.996], [9.149, 8.164, 23.171], [5.547, 2.623, 21.083], [7.397, 4.029, 22.885], [5.646, 2.913, 23.175], [0.398, 9.279, 22.885], [9.147, 4.353, 24.7], [7.4, 0.248, 24.279], [7.397, 1.502, 22.697], [2.156, 0.113, 20.944], [0.399, 0.247, 24.279], [5.654, 9.601, 24.7], [2.149, 4.351, 24.703], [5.654, 3.97, 19.433], [4.127, 2.41, 19.01], [7.402, 9.282, 22.882], [2.433, 3.534, 17.339], [7.424, 6.54, 20.524], [2.675, 1.239, 16.208], [5.644, 1.545, 24.651], [8.65, 2.925, 17.243], [2.147, 6.793, 24.641], [2.114, 3.959, 19.365], [5.649, 6.796, 24.643], [3.898, 5.5, 24.271], [7.076, 3.765, 16.396], [3.895, 4.027, 22.883], [9.147, 9.599, 24.703], [9.15, 1.543, 24.651], [3.875, 6.485, 20.606], [7.403, 8.017, 19.154], [5.588, 9.13, 19.325], [2.146, 1.541, 24.654], [0.362, 6.414, 20.58], [5.646, 4.355, 24.697], [3.895, 1.164, 20.609], [2.161, 7.865, 21.073], [9.055, 0.123, 20.427], [2.147, 2.91, 23.178], [0.398, 6.752, 22.688], [3.899, 6.753, 22.688], [2.151, 9.598, 24.698], [6.841, 0.158, 18.679], [9.151, 6.794, 24.645], [0.356, 4.933, 19.052], [2.09, 5.384, 20.887], [0.399, 1.5, 22.696], [3.842, 7.817, 19.064], [5.724, 5.414, 20.836], [9.147, 2.912, 23.177], [7.284, 1.158, 20.549], [3.896, 1.502, 22.696], [5.652, 8.164, 23.169], [0.416, 2.422, 18.787], [3.901, 0.248, 24.278], [3.903, 9.28, 22.884], [9.291, 2.626, 20.959], [9.08, 3.823, 19.292], [0.399, 4.027, 22.886], [5.607, 0.007, 20.875], [7.405, 5.079, 18.828], [5.668, 8.273, 16.647], [4.17, 2.362, 16.994], [2.965, 10.302, 14.403], [6.003, 5.037, 12.794], [9.221, 7.877, 20.992], [9.625, 0.515, 14.193], [9.688, 2.305, 13.4], [10.45, 4.783, 12.932], [8.852, 9.536, 17.378], [3.433, 9.236, 15.606], [2.199, 9.09, 19.448], [4.895, 6.976, 14.05], [6.913, 5.918, 15.941], [1.954, 2.35, 11.458], [0.384, 3.721, 15.39], [4.074, 1.027, 14.085], [3.828, 10.293, 18.994], [2.256, 5.123, 9.665], [9.356, 8.993, 19.171], [0.934, 2.331, 16.716], [7.871, 0.301, 15.031], [5.61, 7.899, 21.008], [0.524, 7.733, 19.026], [5.289, 4.071, 17.274], [6.186, 7.351, 15.327]]}, "structure_after_r2SCAN": {"cell_angstrom": [10.5, 10.5, 30.0], "elements": "O O O Si O Si O Si O O O Si Si O Si O Si O O Si O O O Si Si O O O Si Si O Si O Si O Si O Si O Si O O Si O Si O O O O Si O O O O O O O O O O Si O Si O Si O O O O O Si O O O O O Hf O Hf Hf Hf Hf O O O O Hf O O Hf O O Hf O O Hf O O Hf O O O Hf O O O O Hf O Hf Hf O O O Hf O Hf O Hf O Hf O O Hf O O O O O O O O O O Hf Hf O Hf O Hf O O Hf O O O O Sn Tc O O Sn O O O O Sn O O Sn O O O O Sn Sn O O O O Tc", "tags": "000101100101110000010110110111000110101010011011010010101100001101010001111121112211212122222212221121112121221222111212111222212112112122122112111111111111111111111111111", "positions_angstrom": [[5.747, 2.725, 7.641], [1.735, 3.892, 5.672], [0.318, 4.396, 7.818], [6.053, 3.358, 9.077], [6.294, 5.914, 7.501], [5.21, 6.4, 12.454], [3.502, 3.408, 11.274], [0.259, 4.372, 6.191], [9.318, 0.576, 5.41], [8.73, 6.626, 11.997], [5.131, 6.697, 5.405], [6.922, 3.751, 12.962], [0.717, 4.443, 9.402], [1.599, 2.764, 13.301], [8.843, 1.992, 6.07], [10.344, 5.91, 5.788], [7.461, 5.685, 8.603], [9.013, 8.357, 6.05], [1.593, 8.544, 7.774], [8.811, 10.208, 11.03], [6.5, 4.325, 5.45], [4.929, 0.193, 11.451], [5.976, 1.542, 16.335], [5.953, 2.95, 6.052], [3.307, 8.881, 8.6], [8.198, 8.794, 10.486], [3.918, 0.04, 8.637], [0.735, 2.94, 10.036], [9.315, 5.124, 11.754], [3.516, 9.913, 11.33], [9.634, 3.344, 5.581], [9.035, 6.769, 6.252], [1.346, 0.962, 8.443], [3.646, 4.777, 10.44], [7.533, 0.552, 11.534], [6.416, 5.857, 5.871], [9.68, 9.821, 12.335], [2.049, 9.017, 6.292], [6.058, 2.103, 10.048], [10.226, 0.905, 8.473], [7.136, 6.48, 9.926], [4.352, 7.884, 7.744], [3.193, 3.701, 6.4], [10.069, 5.192, 10.299], [7.624, 7.432, 11.12], [0.735, 9.336, 5.434], [3.354, 8.705, 10.211], [6.094, 2.401, 12.617], [9.304, 1.963, 7.639], [6.124, 1.298, 11.436], [8.743, 6.346, 7.825], [9.842, 10.011, 7.747], [8.07, 4.071, 11.84], [4.4, 3.028, 5.487], [7.369, 7.8, 14.657], [3.531, 5.275, 6.881], [4.932, 4.48, 9.481], [4.012, 6.053, 11.423], [7.236, 1.981, 5.735], [2.794, 10.474, 6.399], [9.833, 9.723, 6.147], [7.792, 6.409, 5.297], [0.102, 3.279, 13.743], [7.397, 3.7, 14.492], [3.943, 6.858, 6.507], [1.164, -0.073, 13.983], [7.516, 4.09, 8.92], [8.78, 4.859, 20.424], [2.828, 7.73, 5.694], [3.059, 2.506, 7.522], [2.815, 0.906, 7.752], [9.664, 0.609, 9.981], [3.623, 4.495, 19.031], [2.303, 0.457, 11.139], [6.225, 7.573, 11.967], [9.946, 0.566, 15.917], [0.156, 4.989, 24.012], [7.076, 2.202, 19.112], [7.766, 0.366, 16.702], [0.186, 0.677, 20.277], [1.907, 7.653, 22.907], [7.154, 4.99, 24.012], [3.268, 9.164, 12.778], [1.902, 2.114, 20.677], [7.156, 6.242, 22.428], [0.373, 9.765, 18.744], [8.905, 7.653, 22.91], [5.277, 2.118, 20.822], [7.153, 3.518, 22.624], [5.402, 2.402, 22.914], [0.154, 8.768, 22.624], [8.903, 3.842, 24.439], [7.156, -0.263, 24.018], [7.153, 0.991, 22.436], [1.917, -0.405, 20.691], [0.155, -0.264, 24.018], [5.41, 9.09, 24.44], [1.905, 3.84, 24.442], [5.405, 3.456, 19.192], [3.885, 1.925, 18.747], [7.158, 8.771, 22.621], [2.226, 3.122, 17.107], [7.187, 6.113, 20.285], [2.424, 0.796, 16.097], [5.4, 1.034, 24.39], [8.48, 2.406, 17.059], [1.903, 6.282, 24.38], [1.894, 3.477, 19.152], [5.405, 6.285, 24.382], [3.654, 4.989, 24.01], [6.913, 3.5, 16.406], [3.651, 3.516, 22.622], [8.903, 9.088, 24.442], [8.906, 1.032, 24.39], [3.644, 6.01, 20.348], [7.171, 7.538, 18.86], [5.344, 8.665, 19.023], [1.902, 1.03, 24.393], [0.112, 5.927, 20.31], [5.402, 3.844, 24.436], [3.647, 0.661, 20.353], [1.91, 7.366, 20.792], [8.807, -0.366, 20.16], [1.903, 2.399, 22.917], [0.154, 6.241, 22.427], [3.655, 6.242, 22.427], [1.907, 9.087, 24.437], [6.594, -0.278, 18.438], [8.907, 6.283, 24.384], [0.134, 4.451, 18.809], [1.843, 4.901, 20.639], [0.155, 0.989, 22.435], [3.598, 7.324, 18.793], [5.553, 4.924, 20.524], [8.903, 2.402, 22.916], [7.028, 0.657, 20.306], [3.652, 0.99, 22.435], [5.408, 7.653, 22.908], [0.213, 1.943, 18.573], [3.657, -0.263, 24.018], [3.659, 8.769, 22.624], [9.093, 2.13, 20.716], [8.891, 3.303, 19.046], [0.155, 3.516, 22.625], [5.355, -0.496, 20.61], [7.208, 4.512, 18.332], [5.47, 8.273, 16.587], [3.962, 1.95, 16.73], [2.814, 10.051, 14.365], [5.916, 5.024, 12.835], [8.967, 7.396, 20.727], [9.437, 0.33, 13.988], [9.588, 2.129, 13.2], [10.33, 4.679, 12.936], [8.604, 9.126, 17.105], [3.028, 8.819, 15.478], [1.954, 8.597, 19.174], [4.763, 6.993, 13.984], [6.358, 5.701, 16.014], [1.919, 2.314, 11.454], [0.1, 3.419, 15.335], [4.044, 0.735, 14.262], [3.573, 9.808, 18.729], [2.226, 5.088, 9.66], [9.111, 8.526, 18.878], [0.699, 1.944, 16.541], [7.664, 0.031, 14.755], [5.374, 7.404, 20.723], [0.254, 7.246, 18.759], [5.006, 3.661, 17.042], [5.981, 7.213, 15.343]]}, "run_times": ["melt and quench of 2 cells with the learned potential PET-MAD, 64 runs (171 atoms): 4,347 to 7,940 s each on 4 vCPUs (AMD EPYC).", "r²SCAN relaxation, 126 runs (171 atoms): 133 to 1,594 s each on 16 vCPUs (AMD EPYC, Intel Xeon).", "HSE06 single point, 4 runs (171 atoms): 742 to 1,314 s each on 16 vCPUs (AMD EPYC)."]}